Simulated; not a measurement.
{"series": "Responses to fields and strains: Wurtzites with 4 Ca on cation sites and 4 Si on cation sites, in a cell of 48 formula units, stress-free", "what_changes": "the host", "about": "These values are gathered from the members' own records, and the series may have further members that aren't given here. A pair of members is compared in the methods that have both. The methods disagree on it if two put it in opposite orders, each by more than any stated margin, and it's otherwise too close to tell if one is within that margin. Signs are counted likewise. A percentage is null where the mean size is within the margin. Agreement between methods doesn't show that they're right.", "quantities": [{"quantity": "the wurtzite phase's static permittivity along c", "methods_and_checks": [{"for": ["AlN", "Al0.67Sc0.33N"], "about": "DFT, for one domain at 0 K, from structures that the learned potential PET-MAD proposed. Each functional has its own relaxations. Against measurements, the static permittivity of stress-free cells in r²SCAN+rVV10 had errors of −35 to +15% (9 values) in AlN and its alloys."}, {"for": ["GaN"], "about": "DFT, for one domain at 0 K, from structures that the learned potential PET-MAD proposed. Each functional has its own relaxations. Against measurements, the static permittivity of stress-free cells in r²SCAN+rVV10 had errors of +0 to +1% (2 values) in GaN."}], "members": [{"member": "AlN", "r²SCAN+rVV10": 9.95, "r²SCAN": 9.96, "PBEsol": 10.65, "LDA": 10.41, "HSE06": 9.87}, {"member": "GaN", "r²SCAN+rVV10": 11.01, "r²SCAN": 11.1, "PBEsol": 11.7, "LDA": 11.25, "HSE06": 10.72}, {"member": "Al0.67Sc0.33N", "r²SCAN+rVV10": 13.6, "r²SCAN": 13.51, "PBEsol": 15.06, "LDA": 15.09, "HSE06": 13.36}], "agreement": {"margin": 0.05, "all methods": {"on_each_member's_sign": {"agree": 3, "disagree": 0}, "on_each_pair's_order": {"agree": 3, "disagree": 0}}, "r²SCAN against r²SCAN+rVV10": {"on_each_member's_sign": {"agree": 3, "disagree": 0}, "on_each_pair's_order": {"agree": 3, "disagree": 0}, "mean_difference": 0.00333, "mean_absolute_difference_as_percent_of_the_mean_size": 0.5, "mean_absolute_difference_in_changes_between_members_as_percent_of_their_mean_size": 4.9}, "PBEsol against r²SCAN+rVV10": {"on_each_member's_sign": {"agree": 3, "disagree": 0}, "on_each_pair's_order": {"agree": 3, "disagree": 0}, "mean_difference": 0.95, "mean_absolute_difference_as_percent_of_the_mean_size": 8.2, "mean_absolute_difference_in_changes_between_members_as_percent_of_their_mean_size": 21.1}, "LDA against r²SCAN+rVV10": {"on_each_member's_sign": {"agree": 3, "disagree": 0}, "on_each_pair's_order": {"agree": 3, "disagree": 0}, "mean_difference": 0.73, "mean_absolute_difference_as_percent_of_the_mean_size": 6.3, "mean_absolute_difference_in_changes_between_members_as_percent_of_their_mean_size": 34.2}, "HSE06 against r²SCAN+rVV10": {"on_each_member's_sign": {"agree": 3, "disagree": 0}, "on_each_pair's_order": {"agree": 3, "disagree": 0}, "mean_difference": -0.203, "mean_absolute_difference_as_percent_of_the_mean_size": 1.8, "mean_absolute_difference_in_changes_between_members_as_percent_of_their_mean_size": 5.8}}}, {"quantity": "the wurtzite phase's e33, in C/m²", "methods_and_checks": [{"for": ["AlN", "Al0.67Sc0.33N"], "about": "DFT, for one domain at 0 K, from structures that the learned potential PET-MAD proposed. Each functional has its own relaxations. Against measurements, the constants e of stress-free cells in r²SCAN+rVV10 had errors of −13 to +24% (14 values) in AlN and its alloys."}, {"for": ["GaN"], "about": "DFT, for one domain at 0 K, from structures that the learned potential PET-MAD proposed. Each functional has its own relaxations. This quantity wasn't checked against measurements in GaN."}], "members": [{"member": "AlN", "r²SCAN+rVV10": 1.52, "r²SCAN": 1.46, "PBEsol": 1.59, "LDA": 1.67, "HSE06": 1.51}, {"member": "GaN", "r²SCAN+rVV10": 0.8, "r²SCAN": 0.73, "PBEsol": 0.77, "LDA": 0.84, "HSE06": 0.77}, {"member": "Al0.67Sc0.33N", "r²SCAN+rVV10": 2.43, "r²SCAN": 2.28, "PBEsol": 2.8, "LDA": 2.94, "HSE06": 2.38}], "agreement": {"margin": 0.015, "all methods": {"on_each_member's_sign": {"agree": 3, "disagree": 0}, "on_each_pair's_order": {"agree": 3, "disagree": 0}}, "r²SCAN against r²SCAN+rVV10": {"on_each_member's_sign": {"agree": 3, "disagree": 0}, "on_each_pair's_order": {"agree": 3, "disagree": 0}, "mean_difference": -0.0933, "mean_absolute_difference_as_percent_of_the_mean_size": 5.9, "mean_absolute_difference_in_changes_between_members_as_percent_of_their_mean_size": 5.5}, "PBEsol against r²SCAN+rVV10": {"on_each_member's_sign": {"agree": 3, "disagree": 0}, "on_each_pair's_order": {"agree": 3, "disagree": 0}, "mean_difference": 0.137, "mean_absolute_difference_as_percent_of_the_mean_size": 9.9, "mean_absolute_difference_in_changes_between_members_as_percent_of_their_mean_size": 24.5}, "LDA against r²SCAN+rVV10": {"on_each_member's_sign": {"agree": 3, "disagree": 0}, "on_each_pair's_order": {"agree": 3, "disagree": 0}, "mean_difference": 0.233, "mean_absolute_difference_as_percent_of_the_mean_size": 14.7, "mean_absolute_difference_in_changes_between_members_as_percent_of_their_mean_size": 28.8}, "HSE06 against r²SCAN+rVV10": {"on_each_member's_sign": {"agree": 3, "disagree": 0}, "on_each_pair's_order": {"agree": 3, "disagree": 0}, "mean_difference": -0.03, "mean_absolute_difference_as_percent_of_the_mean_size": 1.9, "mean_absolute_difference_in_changes_between_members_as_percent_of_their_mean_size": 2.5}}}, {"quantity": "the wurtzite phase's d33 with its plane clamped, in pm/V", "methods_and_checks": [{"for": ["AlN", "Al0.67Sc0.33N"], "about": "DFT, for one domain at 0 K, from structures that the learned potential PET-MAD proposed. Each functional has its own relaxations. Against measurements, the constants d of stress-free cells in r²SCAN+rVV10 had errors of −22 to +28% (9 values) in AlN and its alloys."}, {"for": ["GaN"], "about": "DFT, for one domain at 0 K, from structures that the learned potential PET-MAD proposed. Each functional has its own relaxations. This quantity wasn't checked against measurements in GaN."}], "members": [{"member": "AlN", "r²SCAN+rVV10": 4.56, "r²SCAN": 4.4, "PBEsol": 5.18, "LDA": 5.19, "HSE06": 4.58}, {"member": "GaN", "r²SCAN+rVV10": 2.33, "r²SCAN": 2.15, "PBEsol": 2.39, "LDA": 2.44, "HSE06": 2.23}, {"member": "Al0.67Sc0.33N", "r²SCAN+rVV10": 12.68, "r²SCAN": 11.54, "PBEsol": 17.4, "LDA": 17.62, "HSE06": 12.3}], "agreement": {"margin": 0.05, "all methods": {"on_each_member's_sign": {"agree": 3, "disagree": 0}, "on_each_pair's_order": {"agree": 3, "disagree": 0}}, "r²SCAN against r²SCAN+rVV10": {"on_each_member's_sign": {"agree": 3, "disagree": 0}, "on_each_pair's_order": {"agree": 3, "disagree": 0}, "mean_difference": -0.493, "mean_absolute_difference_as_percent_of_the_mean_size": 7.6, "mean_absolute_difference_in_changes_between_members_as_percent_of_their_mean_size": 9.5}, "PBEsol against r²SCAN+rVV10": {"on_each_member's_sign": {"agree": 3, "disagree": 0}, "on_each_pair's_order": {"agree": 3, "disagree": 0}, "mean_difference": 1.8, "mean_absolute_difference_as_percent_of_the_mean_size": 27.6, "mean_absolute_difference_in_changes_between_members_as_percent_of_their_mean_size": 45.0}, "LDA against r²SCAN+rVV10": {"on_each_member's_sign": {"agree": 3, "disagree": 0}, "on_each_pair's_order": {"agree": 3, "disagree": 0}, "mean_difference": 1.89, "mean_absolute_difference_as_percent_of_the_mean_size": 29.0, "mean_absolute_difference_in_changes_between_members_as_percent_of_their_mean_size": 46.7}, "HSE06 against r²SCAN+rVV10": {"on_each_member's_sign": {"agree": 3, "disagree": 0}, "on_each_pair's_order": {"agree": 3, "disagree": 0}, "mean_difference": -0.153, "mean_absolute_difference_as_percent_of_the_mean_size": 2.6, "mean_absolute_difference_in_changes_between_members_as_percent_of_their_mean_size": 3.9}}}, {"quantity": "the wurtzite phase's thickness coupling kt², in %", "methods_and_checks": [{"for": ["AlN", "Al0.67Sc0.33N"], "about": "DFT, for one domain at 0 K, from structures that the learned potential PET-MAD proposed. Each functional has its own relaxations. Against measurements, the coupling of stress-free cells in r²SCAN+rVV10 had errors of −4 to +94% (7 values) in AlN and its alloys."}, {"for": ["GaN"], "about": "DFT, for one domain at 0 K, from structures that the learned potential PET-MAD proposed. Each functional has its own relaxations. This quantity wasn't checked against measurements in GaN."}], "members": [{"member": "AlN", "r²SCAN+rVV10": 7.3, "r²SCAN": 6.8, "PBEsol": 8.0, "LDA": 8.6, "HSE06": 7.3}, {"member": "GaN", "r²SCAN+rVV10": 1.9, "r²SCAN": 1.6, "PBEsol": 1.8, "LDA": 2.0, "HSE06": 1.8}, {"member": "Al0.67Sc0.33N", "r²SCAN+rVV10": 20.4, "r²SCAN": 18.0, "PBEsol": 26.7, "LDA": 28.0, "HSE06": 19.8}], "agreement": {"margin": 0.15, "all methods": {"on_each_member's_sign": {"agree": 3, "disagree": 0}, "on_each_pair's_order": {"agree": 3, "disagree": 0}}, "r²SCAN against r²SCAN+rVV10": {"on_each_member's_sign": {"agree": 3, "disagree": 0}, "on_each_pair's_order": {"agree": 3, "disagree": 0}, "mean_difference": -1.07, "mean_absolute_difference_as_percent_of_the_mean_size": 10.8, "mean_absolute_difference_in_changes_between_members_as_percent_of_their_mean_size": 11.4}, "PBEsol against r²SCAN+rVV10": {"on_each_member's_sign": {"agree": 3, "disagree": 0}, "on_each_pair's_order": {"agree": 3, "disagree": 0}, "mean_difference": 2.3, "mean_absolute_difference_as_percent_of_the_mean_size": 24.0, "mean_absolute_difference_in_changes_between_members_as_percent_of_their_mean_size": 34.6}, "LDA against r²SCAN+rVV10": {"on_each_member's_sign": {"agree": 3, "disagree": 0}, "on_each_pair's_order": {"agree": 3, "disagree": 0}, "mean_difference": 3.0, "mean_absolute_difference_as_percent_of_the_mean_size": 30.4, "mean_absolute_difference_in_changes_between_members_as_percent_of_their_mean_size": 40.5}, "HSE06 against r²SCAN+rVV10": {"on_each_member's_sign": {"agree": 3, "disagree": 0}, "on_each_pair's_order": {"agree": 3, "disagree": 0}, "mean_difference": -0.233, "mean_absolute_difference_as_percent_of_the_mean_size": 2.4, "mean_absolute_difference_in_changes_between_members_as_percent_of_their_mean_size": 3.2}}}, {"quantity": "the wurtzite phase's C33, in GPa", "methods_and_checks": [{"for": ["AlN", "Al0.67Sc0.33N"], "about": "DFT, for one domain at 0 K, from structures that the learned potential PET-MAD proposed. Each functional has its own relaxations. Against measurements, the stiffness of stress-free cells in r²SCAN+rVV10 had errors of −16 to +14% (19 values) in AlN and its alloys."}, {"for": ["GaN"], "about": "DFT, for one domain at 0 K, from structures that the learned potential PET-MAD proposed. Each functional has its own relaxations. Against measurements, the stiffness of stress-free cells in r²SCAN+rVV10 had errors of −2 to +5% (5 values) in GaN."}], "members": [{"member": "AlN", "r²SCAN+rVV10": 333.0, "r²SCAN": 332.0, "PBEsol": 307.0, "LDA": 321.0, "HSE06": 331.0}, {"member": "GaN", "r²SCAN+rVV10": 343.0, "r²SCAN": 339.0, "PBEsol": 324.0, "LDA": 346.0, "HSE06": 343.0}, {"member": "Al0.67Sc0.33N", "r²SCAN+rVV10": 192.0, "r²SCAN": 198.0, "PBEsol": 161.0, "LDA": 167.0, "HSE06": 193.0}], "agreement": {"margin": 1.5, "all methods": {"on_each_member's_sign": {"agree": 3, "disagree": 0}, "on_each_pair's_order": {"agree": 3, "disagree": 0}}, "r²SCAN against r²SCAN+rVV10": {"on_each_member's_sign": {"agree": 3, "disagree": 0}, "on_each_pair's_order": {"agree": 3, "disagree": 0}, "mean_difference": 0.333, "mean_absolute_difference_as_percent_of_the_mean_size": 1.3, "mean_absolute_difference_in_changes_between_members_as_percent_of_their_mean_size": 6.6}, "PBEsol against r²SCAN+rVV10": {"on_each_member's_sign": {"agree": 3, "disagree": 0}, "on_each_pair's_order": {"agree": 3, "disagree": 0}, "mean_difference": -25.3, "mean_absolute_difference_as_percent_of_the_mean_size": 8.8, "mean_absolute_difference_in_changes_between_members_as_percent_of_their_mean_size": 7.9}, "LDA against r²SCAN+rVV10": {"on_each_member's_sign": {"agree": 3, "disagree": 0}, "on_each_pair's_order": {"agree": 3, "disagree": 0}, "mean_difference": -11.3, "mean_absolute_difference_as_percent_of_the_mean_size": 4.6, "mean_absolute_difference_in_changes_between_members_as_percent_of_their_mean_size": 18.5}, "HSE06 against r²SCAN+rVV10": {"on_each_member's_sign": {"agree": 3, "disagree": 0}, "on_each_pair's_order": {"agree": 3, "disagree": 0}, "mean_difference": -0.333, "mean_absolute_difference_as_percent_of_the_mean_size": 0.3, "mean_absolute_difference_in_changes_between_members_as_percent_of_their_mean_size": 2.0}}}]}